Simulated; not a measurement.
{"material": "amorphous Ti₁O₁.₇₁N₀.₁₉ on InAs", "family": "amorphous insulators on silicon, germanium and other cubic channels", "design": {"channel": "InAs", "host": "Ti", "guest": null, "share": 0.4, "nitrogen": 0.1}, "what": "one periodic stack of amorphous Ti₁O₁.₇₁N₀.₁₉ and InAs(001), with two interfaces", "formula": "In48Ti55As40N12O104", "method": "A stack is periodic, with two abrupt interfaces on InAs(001), and has no native oxide, interlayer, hydrogen or fixed charge. Both of the channel's faces end in In. The insulator has just enough extra anions to take the electrons of the faces' cut bonds. The insulator was melted and quenched between the faces by the learned potential PET-MAD, with every mass set to 25 u, under restraints that keep the channel whole, its back bonds free of anions, the anions apart and the film unpolarised. Then r²SCAN relaxed it for up to about eight steps at one k-point, with the channel's inner planes held, and lined up the two sides by the potentials at their atoms. The insulator's edges are medians over 6 cells of the glass alone, which PET-MAD quenched and r²SCAN relaxed. They are from PBE0 with 1/ε∞ of exact exchange, in one snapshot of PET-MAD's zero-point and 300 K vibrations. The channel's edges are HSE06's at r²SCAN's lattice, with the valence edge raised as spin–orbit coupling raises r²SCAN's. The code is our DFT code, but for the channel's lattice and spin–orbit shift and the glass's ε∞, which are VASP's.", "check_against_measurements": {"summary": "This method failed its check, against internal photoemission from one group on 12 channels and photoemission from seven groups on silicon. Between channels, a change in the insulator's conduction edge over the channel's valence edge was 0.68 eV off (root mean square), where 0.5 was allowed and predicting no change gives 0.70. A change of insulator was 0.69 eV off for electrons, against 0.64, and 0.87 for holes, against 0.92. Without silica, both were about twice as far off as predicting no change. Against internal photoemission, the conduction edges of insulators other than silica lay 0.5 eV too low on silicon, on average, and 0.5 eV too high on germanium. Barriers for holes were 0.7 eV too high on average, and Al₂O₃'s and HfO₂'s on silicon 0.9 to 2.3 eV too high. Nine of the alloy channels weren't compared, SiGe among them. The channel's gap, which the barrier for electrons subtracts, is unchecked, as are the density, the permittivity and the bonds.", "properties": {}}, "caveats": ["The potential feels no long-range field, and it sets where the ions near the interface end up, and so the interface's dipole. Melting eight pairs again in r²SCAN moved their mean barriers by up to 0.7 eV, and the standard errors leave that out.", "A stack has a gap if r²SCAN gives it over 0.3 eV at its one k-point. The others are averaged in, and the mean is unsound if they are the majority.", "By our own rule, a cell is partly crystallised if its cations' strongest Bragg peak is over half a perfect crystal's. Glassy ones have 0.15 to 0.4 of it, and some lie between.", "The hybrid's gaps of these glasses can miss those of real films by about 2 eV either way. Silica's is 9.9 eV against a measured 8.9 (Afanas'ev and Stesmans, 2000)."], "this_stack": {"electron_barrier_ev": 1.756, "hole_barrier_ev": 1.918, "r2scan_gap_at_one_k_point_ev": 1.245}, "mean_of_all_stacks": {"electron_barrier_ev": 1.742, "hole_barrier_ev": 1.933, "percent_with_a_gap": 100.0}, "partly_crystallised": false, "strongest_bragg_peak_of_the_cations": 0.187, "mean_atom_of_the_channel_faces": {"bonds_to_insulator_anions": 2.438, "bonds_to_insulator_cations": 0.438, "bonds_along_the_face": 0.0, "share_with_under_four_bonds": 0.0}, "largest_force_left_ev_angstrom": 0.309, "quench_ps": 13.8, "structure_from_learned_potential": {"lattice_angstrom": [[12.219, 0.0, 0.0], [0.0, 12.219, 0.0], [0.0, 0.0, 32.603]], "sites_fractional": [["In", 0.0202, 0.0016, 0.4774], ["In", 0.2476, 0.2345, 0.462], ["In", 0.9816, 0.4883, 0.4686], ["In", 0.2456, 0.7581, 0.4913], ["In", 0.5084, 0.02, 0.4582], ["In", 0.7454, 0.242, 0.4644], ["In", 0.485, 0.5057, 0.4518], ["In", 0.7772, 0.7634, 0.4665], ["As", 0.1243, 0.3769, 0.4244], ["As", 0.3762, 0.1299, 0.4109], ["As", 0.1348, 0.8703, 0.4278], ["As", 0.3488, 0.6437, 0.4226], ["As", 0.6319, 0.3777, 0.4182], ["As", 0.8817, 0.1143, 0.4254], ["As", 0.6325, 0.8753, 0.4224], ["As", 0.8819, 0.6269, 0.4202], ["In", 0.9967, 0.2472, 0.3764], ["In", 0.244, 0.9917, 0.3746], ["In", 0.0106, 0.7574, 0.3762], ["In", 0.2493, 0.5029, 0.375], ["In", 0.5075, 0.2581, 0.3715], ["In", 0.754, 0.0018, 0.3746], ["In", 0.4958, 0.7485, 0.3765], ["In", 0.7545, 0.5039, 0.3733], ["As", 0.125, 0.125, 0.3279], ["As", 0.375, 0.375, 0.3279], ["As", 0.125, 0.625, 0.3279], ["As", 0.375, 0.875, 0.3279], ["As", 0.625, 0.125, 0.3279], ["As", 0.875, 0.375, 0.3279], ["As", 0.625, 0.625, 0.3279], ["As", 0.875, 0.875, 0.3279], ["In", 0.0, 0.0, 0.2811], ["In", 0.25, 0.25, 0.2811], ["In", 0.0, 0.5, 0.2811], ["In", 0.25, 0.75, 0.2811], ["In", 0.5, 0.0, 0.2811], ["In", 0.75, 0.25, 0.2811], ["In", 0.5, 0.5, 0.2811], ["In", 0.75, 0.75, 0.2811], ["As", 0.125, 0.375, 0.2342], ["As", 0.375, 0.125, 0.2342], ["As", 0.125, 0.875, 0.2342], ["As", 0.375, 0.625, 0.2342], ["As", 0.625, 0.375, 0.2342], ["As", 0.875, 0.125, 0.2342], ["As", 0.625, 0.875, 0.2342], ["As", 0.875, 0.625, 0.2342], ["In", 0.0, 0.25, 0.1874], ["In", 0.25, 0.0, 0.1874], ["In", 0.0, 0.75, 0.1874], ["In", 0.25, 0.5, 0.1874], ["In", 0.5, 0.25, 0.1874], ["In", 0.75, 0.0, 0.1874], ["In", 0.5, 0.75, 0.1874], ["In", 0.75, 0.5, 0.1874], ["As", 0.125, 0.125, 0.1405], ["As", 0.375, 0.375, 0.1405], ["As", 0.125, 0.625, 0.1405], ["As", 0.375, 0.875, 0.1405], ["As", 0.625, 0.125, 0.1405], ["As", 0.875, 0.375, 0.1405], ["As", 0.625, 0.625, 0.1405], ["As", 0.875, 0.875, 0.1405], ["In", 0.9967, 0.006, 0.0926], ["In", 0.2504, 0.2522, 0.092], ["In", 0.994, 0.5084, 0.0942], ["In", 0.2501, 0.7503, 0.0943], ["In", 0.4919, 0.0094, 0.0949], ["In", 0.7567, 0.2462, 0.0918], ["In", 0.5015, 0.496, 0.0947], ["In", 0.7505, 0.7541, 0.0932], ["As", 0.1166, 0.3805, 0.0492], ["As", 0.3828, 0.1356, 0.0414], ["As", 0.1281, 0.8817, 0.0494], ["As", 0.3792, 0.6239, 0.0487], ["As", 0.6242, 0.3705, 0.0471], ["As", 0.8857, 0.1323, 0.0388], ["As", 0.6304, 0.8967, 0.0521], ["As", 0.8821, 0.64, 0.0451], ["In", 0.996, 0.2838, 0.9914], ["In", 0.2621, 0.9929, 0.0025], ["In", 0.017, 0.7604, 0.9973], ["In", 0.2276, 0.5194, 0.0068], ["In", 0.5409, 0.2253, 0.9942], ["In", 0.7454, 0.0101, 0.9963], ["In", 0.5084, 0.7625, 0.0116], ["In", 0.7383, 0.5146, 0.0065], ["O", 0.3697, 0.862, 0.9854], ["O", 0.7285, 0.3425, 0.7847], ["Ti", 0.8788, 0.8847, 0.5461], ["O", 0.0115, 0.8519, 0.9442], ["O", 0.7244, 0.3023, 0.8973], ["O", 0.595, 0.3299, 0.8431], ["Ti", 0.031, 0.98, 0.6443], ["O", 0.7533, 0.7694, 0.8323], ["Ti", 0.9302, 0.1217, 0.5852], ["O", 0.4644, 0.5376, 0.6976], ["O", 0.1794, 0.9031, 0.5282], ["O", 0.6751, 0.5713, 0.7219], ["Ti", 0.2835, 0.0321, 0.5196], ["O", 0.1203, 0.8582, 0.6355], ["O", 0.0129, 0.8072, 0.7596], ["Ti", 0.0309, 0.4243, 0.88], ["Ti", 0.8608, 0.3655, 0.541], ["O", 0.3911, 0.9382, 0.899], ["O", 0.2337, 0.6372, 0.8649], ["O", 0.5534, 0.1099, 0.883], ["O", 0.5507, 0.571, 0.5634], ["O", 0.2558, 0.5002, 0.9446], ["Ti", 0.3949, 0.6126, 0.8681], ["N", 0.6587, 0.1302, 0.9622], ["Ti", 0.1952, 0.9112, 0.5845], ["Ti", 0.4905, 0.2651, 0.6562], ["Ti", 0.5895, 0.6856, 0.5267], ["Ti", 0.6042, 0.4862, 0.6791], ["Ti", 0.1518, 0.702, 0.6355], ["Ti", 0.385, 0.8188, 0.932], ["O", 0.6494, 0.3559, 0.7002], ["Ti", 0.8758, 0.7841, 0.7921], ["Ti", 0.7693, 0.3868, 0.8394], ["O", 0.5442, 0.832, 0.5401], ["O", 0.3324, 0.1604, 0.9054], ["O", 0.2512, 0.7632, 0.5902], ["O", 0.9062, 0.8621, 0.4914], ["Ti", 0.144, 0.7364, 0.7362], ["O", 0.0701, 0.5597, 0.8987], ["O", 0.3026, 0.6701, 0.7267], ["Ti", 0.0276, 0.6276, 0.5538], ["Ti", 0.6199, 0.9247, 0.5699], ["Ti", 0.6563, 0.7612, 0.7285], ["O", 0.5066, 0.314, 0.9407], ["O", 0.6811, 0.4637, 0.9422], ["O", 0.4986, 0.7135, 0.857], ["Ti", 0.1922, 0.3509, 0.8143], ["O", 0.1836, 0.0226, 0.9477], ["O", 0.3528, 0.3037, 0.8193], ["O", 0.1659, 0.3359, 0.8804], ["N", 0.8655, 0.4845, 0.8845], ["O", 0.9059, 0.3146, 0.7276], ["O", 0.9592, 0.1003, 0.8264], ["O", 0.095, 0.6844, 0.6893], ["O", 0.9668, 0.1304, 0.6436], ["Ti", 0.9323, 0.1837, 0.8765], ["O", 0.5152, 0.4113, 0.6351], ["Ti", 0.8455, 0.0782, 0.789], ["O", 0.9343, 0.9055, 0.6869], ["Ti", 0.5804, 0.3931, 0.9072], ["O", 0.374, 0.9543, 0.4897], ["Ti", 0.3642, 0.6538, 0.5813], ["O", 0.1037, 0.2522, 0.7029], ["O", 0.8507, 0.9351, 0.788], ["O", 0.1106, 0.0049, 0.7794], ["O", 0.9016, 0.9327, 0.6092], ["N", 0.3171, 0.0012, 0.5782], ["O", 0.727, 0.1539, 0.757], ["N", 0.0772, 0.4608, 0.8271], ["O", 0.736, 0.1308, 0.8321], ["O", 0.7523, 0.6784, 0.9063], ["Ti", 0.9734, 0.1947, 0.6987], ["O", 0.5331, 0.4576, 0.7793], ["N", 0.7361, 0.5363, 0.824], ["Ti", 0.6522, 0.1968, 0.566], ["Ti", 0.4693, 0.2624, 0.5102], ["Ti", 0.8176, 0.6267, 0.8599], ["Ti", 0.6447, 0.5504, 0.7756], ["O", 0.9475, 0.2612, 0.5689], ["O", 0.9392, 0.0891, 0.7409], ["N", 0.2352, 0.4074, 0.7574], ["O", 0.318, 0.5106, 0.5772], ["O", 0.1045, 0.0328, 0.6937], ["Ti", 0.5224, 0.9838, 0.7714], ["O", 0.1339, 0.6478, 0.9782], ["N", 0.2806, 0.6177, 0.6454], ["O", 0.6739, 0.5358, 0.6346], ["O", 0.4073, 0.1927, 0.6193], ["N", 0.0973, 0.5842, 0.6048], ["Ti", 0.2217, 0.4934, 0.6194], ["O", 0.1636, 0.1, 0.4903], ["O", 0.5506, 0.3186, 0.5522], ["O", 0.5404, 0.7986, 0.9438], ["O", 0.9512, 0.7526, 0.5637], ["Ti", 0.0991, 0.6107, 0.8347], ["O", 0.7789, 0.1201, 0.596], ["Ti", 0.8222, 0.3985, 0.9281], ["N", 0.5035, 0.1418, 0.7887], ["O", 0.5729, 0.166, 0.4881], ["O", 0.9502, 0.6808, 0.8318], ["O", 0.5174, 0.7607, 0.6961], ["O", 0.5854, 0.6924, 0.7788], ["O", 0.121, 0.6531, 0.513], ["O", 0.0779, 0.1383, 0.886], ["Ti", 0.349, 0.1656, 0.7885], ["O", 0.7285, 0.9913, 0.6641], ["O", 0.5771, 0.6324, 0.4769], ["O", 0.834, 0.1038, 0.9045], ["O", 0.362, 0.5391, 0.814], ["O", 0.8742, 0.4127, 0.9813], ["O", 0.7972, 0.7284, 0.7534], ["O", 0.7662, 0.8667, 0.9637], ["N", 0.4746, 0.4812, 0.8777], ["O", 0.3014, 0.0736, 0.8296], ["O", 0.7584, 0.2381, 0.5287], ["Ti", 0.1199, 0.0603, 0.8295], ["Ti", 0.811, 0.8814, 0.6523], ["Ti", 0.2032, 0.6238, 0.9254], ["O", 0.8016, 0.2004, 0.6824], ["O", 0.6335, 0.8977, 0.7457], ["Ti", 0.6393, 0.2084, 0.8029], ["O", 0.4105, 0.3659, 0.4789], ["O", 0.866, 0.3652, 0.4838], ["O", 0.3471, 0.1784, 0.5181], ["O", 0.6574, 0.6639, 0.9915], ["Ti", 0.4151, 0.0439, 0.6182], ["O", 0.3748, 0.6941, 0.529], ["O", 0.154, 0.2168, 0.807], ["Ti", 0.7633, 0.2879, 0.7286], ["O", 0.0925, 0.0298, 0.5956], ["O", 0.9571, 0.499, 0.534], ["O", 0.7413, 0.9442, 0.5399], ["N", 0.5323, 0.9202, 0.821], ["Ti", 0.1899, 0.2102, 0.9147], ["O", 0.7485, 0.4284, 0.5678], ["O", 0.9537, 0.3017, 0.9194], ["O", 0.3834, 0.9723, 0.7503], ["O", 0.3341, 0.0101, 0.6659], ["O", 0.3932, 0.2955, 0.6961], ["O", 0.6966, 0.828, 0.6065], ["O", 0.7177, 0.7713, 0.6767], ["Ti", 0.577, 0.7934, 0.6423], ["O", 0.3709, 0.6649, 0.9218], ["Ti", 0.6859, 0.1457, 0.9074], ["O", 0.9468, 0.0272, 0.5384], ["Ti", 0.1256, 0.9098, 0.9181], ["Ti", 0.0307, 0.9525, 0.7354], ["O", 0.1484, 0.2492, 0.9639], ["O", 0.1904, 0.8759, 0.7253], ["O", 0.2241, 0.7987, 0.9251], ["O", 0.6428, 0.2569, 0.6173], ["Ti", 0.2799, 0.5546, 0.7657], ["O", 0.4724, 0.6955, 0.6244], ["O", 0.5627, 0.0729, 0.5731], ["Ti", 0.5967, 0.7877, 0.8251], ["Ti", 0.4115, 0.0665, 0.8744], ["Ti", 0.7033, 0.1371, 0.6503], ["O", 0.733, 0.7157, 0.5251], ["O", 0.2213, 0.3949, 0.6613], ["Ti", 0.6119, 0.4568, 0.5909], ["Ti", 0.4619, 0.4125, 0.8261], ["N", 0.1585, 0.6344, 0.7825], ["O", 0.8994, 0.3063, 0.8428], ["O", 0.1176, 0.94, 0.8615], ["Ti", 0.6857, 0.7544, 0.9474], ["O", 0.5175, 0.9204, 0.625], ["Ti", 0.2443, 0.3176, 0.7085], ["Ti", 0.4012, 0.6569, 0.6821], ["O", 0.567, 0.1399, 0.6741], ["O", 0.2781, 0.1562, 0.7381], ["Ti", 0.2717, 0.0099, 0.7149]]}, "structure_after_r2scan": {"lattice_angstrom": [[12.219, 0.0, 0.0], [0.0, 12.219, 0.0], [0.0, 0.0, 32.603]], "sites_fractional": [["In", 0.0079, 0.9958, 0.4781], ["In", 0.2374, 0.2227, 0.4635], ["In", 0.9816, 0.4853, 0.4712], ["In", 0.2304, 0.7433, 0.49], ["In", 0.5011, 0.0205, 0.4596], ["In", 0.7393, 0.2422, 0.4637], ["In", 0.4995, 0.514, 0.4599], ["In", 0.7608, 0.7491, 0.4641], ["As", 0.1244, 0.3751, 0.4261], ["As", 0.3704, 0.1286, 0.4112], ["As", 0.1291, 0.8668, 0.4287], ["As", 0.357, 0.64, 0.4255], ["As", 0.6279, 0.3801, 0.4187], ["As", 0.8787, 0.1145, 0.4254], ["As", 0.6271, 0.8775, 0.4226], ["As", 0.8816, 0.6201, 0.4204], ["In", 0.9969, 0.2472, 0.3774], ["In", 0.2411, 0.9882, 0.3753], ["In", 0.0073, 0.7544, 0.3768], ["In", 0.2524, 0.5028, 0.3769], ["In", 0.5046, 0.2569, 0.3727], ["In", 0.7529, 0.0006, 0.3752], ["In", 0.4949, 0.7484, 0.3769], ["In", 0.7531, 0.5015, 0.3735], ["As", 0.125, 0.125, 0.3279], ["As", 0.375, 0.375, 0.3279], ["As", 0.125, 0.625, 0.3279], ["As", 0.375, 0.875, 0.3279], ["As", 0.625, 0.125, 0.3279], ["As", 0.875, 0.375, 0.3279], ["As", 0.625, 0.625, 0.3279], ["As", 0.875, 0.875, 0.3279], ["In", 0.0, 0.0, 0.2811], ["In", 0.25, 0.25, 0.2811], ["In", 0.0, 0.5, 0.2811], ["In", 0.25, 0.75, 0.2811], ["In", 0.5, 0.0, 0.2811], ["In", 0.75, 0.25, 0.2811], ["In", 0.5, 0.5, 0.2811], ["In", 0.75, 0.75, 0.2811], ["As", 0.125, 0.375, 0.2342], ["As", 0.375, 0.125, 0.2342], ["As", 0.125, 0.875, 0.2342], ["As", 0.375, 0.625, 0.2342], ["As", 0.625, 0.375, 0.2342], ["As", 0.875, 0.125, 0.2342], ["As", 0.625, 0.875, 0.2342], ["As", 0.875, 0.625, 0.2342], ["In", 0.0, 0.25, 0.1874], ["In", 0.25, 0.0, 0.1874], ["In", 0.0, 0.75, 0.1874], ["In", 0.25, 0.5, 0.1874], ["In", 0.5, 0.25, 0.1874], ["In", 0.75, 0.0, 0.1874], ["In", 0.5, 0.75, 0.1874], ["In", 0.75, 0.5, 0.1874], ["As", 0.125, 0.125, 0.1405], ["As", 0.375, 0.375, 0.1405], ["As", 0.125, 0.625, 0.1405], ["As", 0.375, 0.875, 0.1405], ["As", 0.625, 0.125, 0.1405], ["As", 0.875, 0.375, 0.1405], ["As", 0.625, 0.625, 0.1405], ["As", 0.875, 0.875, 0.1405], ["In", 0.9972, 0.0049, 0.0922], ["In", 0.2481, 0.2531, 0.092], ["In", 0.9937, 0.5078, 0.0934], ["In", 0.2509, 0.7496, 0.094], ["In", 0.4923, 0.0082, 0.0946], ["In", 0.7568, 0.2451, 0.0913], ["In", 0.4999, 0.4969, 0.0941], ["In", 0.7502, 0.7529, 0.0932], ["As", 0.1123, 0.3759, 0.0473], ["As", 0.3781, 0.1322, 0.0418], ["As", 0.1273, 0.8786, 0.0483], ["As", 0.3762, 0.6225, 0.0467], ["As", 0.6201, 0.3664, 0.0469], ["As", 0.8837, 0.1269, 0.0378], ["As", 0.6254, 0.8891, 0.0512], ["As", 0.878, 0.6372, 0.0439], ["In", 0.9951, 0.2752, 0.9892], ["In", 0.2624, 0.9881, 0.0012], ["In", 0.0146, 0.7562, 0.9972], ["In", 0.2252, 0.5151, 0.0057], ["In", 0.5347, 0.2189, 0.995], ["In", 0.7432, 0.999, 0.9966], ["In", 0.5044, 0.7589, 0.008], ["In", 0.7328, 0.51, 0.0059], ["O", 0.3707, 0.8627, 0.9807], ["O", 0.7228, 0.2884, 0.7913], ["Ti", 0.8737, 0.8555, 0.5433], ["O", 0.0112, 0.8523, 0.945], ["O", 0.7219, 0.2861, 0.8998], ["O", 0.5863, 0.3194, 0.8474], ["Ti", 0.0129, 0.9602, 0.6487], ["O", 0.7442, 0.7482, 0.8282], ["Ti", 0.9296, 0.1052, 0.5851], ["O", 0.4665, 0.5209, 0.696], ["O", 0.1687, 0.8958, 0.5287], ["O", 0.6789, 0.5195, 0.7249], ["Ti", 0.273, 0.027, 0.5223], ["O", 0.1097, 0.8474, 0.6385], ["O", 0.0052, 0.7956, 0.7584], ["Ti", 0.0288, 0.4059, 0.8809], ["Ti", 0.8633, 0.3447, 0.5416], ["O", 0.4003, 0.9341, 0.8925], ["O", 0.2248, 0.6261, 0.8642], ["O", 0.5653, 0.1113, 0.876], ["O", 0.5745, 0.5519, 0.5649], ["O", 0.2519, 0.4926, 0.9432], ["Ti", 0.3857, 0.6004, 0.8675], ["N", 0.6477, 0.1166, 0.9635], ["Ti", 0.176, 0.8999, 0.5851], ["Ti", 0.4759, 0.2414, 0.6575], ["Ti", 0.6245, 0.6814, 0.5371], ["Ti", 0.5978, 0.4499, 0.6813], ["Ti", 0.1378, 0.688, 0.6373], ["Ti", 0.3813, 0.8166, 0.9275], ["O", 0.6154, 0.3064, 0.7034], ["Ti", 0.8652, 0.7611, 0.7897], ["Ti", 0.7661, 0.3623, 0.8396], ["O", 0.5548, 0.8203, 0.5287], ["O", 0.3396, 0.1543, 0.9016], ["O", 0.2282, 0.7502, 0.5904], ["O", 0.894, 0.8562, 0.4881], ["Ti", 0.1417, 0.7246, 0.7385], ["O", 0.0646, 0.5447, 0.8986], ["O", 0.2954, 0.6371, 0.7279], ["Ti", 0.0279, 0.6088, 0.5542], ["Ti", 0.6045, 0.9088, 0.568], ["Ti", 0.6406, 0.7591, 0.7252], ["O", 0.499, 0.3048, 0.9412], ["O", 0.6764, 0.4532, 0.9417], ["O", 0.4838, 0.7045, 0.8522], ["Ti", 0.1839, 0.3271, 0.8171], ["O", 0.1936, 0.0227, 0.9438], ["O", 0.3407, 0.285, 0.8186], ["O", 0.1584, 0.3127, 0.8801], ["N", 0.8612, 0.4693, 0.8849], ["O", 0.8548, 0.2963, 0.7202], ["O", 0.9528, 0.0755, 0.8304], ["O", 0.0868, 0.6781, 0.6916], ["O", 0.949, 0.1112, 0.649], ["Ti", 0.9273, 0.164, 0.8789], ["O", 0.5086, 0.3857, 0.636], ["Ti", 0.8267, 0.0574, 0.7961], ["O", 0.8967, 0.9098, 0.6932], ["Ti", 0.5732, 0.3828, 0.9077], ["O", 0.3709, 0.9576, 0.4935], ["Ti", 0.341, 0.6432, 0.582], ["O", 0.0736, 0.2369, 0.706], ["O", 0.853, 0.9152, 0.787], ["O", 0.1027, 0.9855, 0.7793], ["O", 0.8954, 0.891, 0.6148], ["N", 0.2964, 0.992, 0.5812], ["O", 0.6831, 0.1, 0.7704], ["N", 0.0718, 0.4431, 0.8277], ["O", 0.7526, 0.1112, 0.8437], ["O", 0.7432, 0.6656, 0.903], ["Ti", 0.944, 0.1821, 0.7012], ["O", 0.5279, 0.4416, 0.7818], ["N", 0.7349, 0.5076, 0.8216], ["Ti", 0.6596, 0.1817, 0.5673], ["Ti", 0.4655, 0.2585, 0.5142], ["Ti", 0.8122, 0.6023, 0.8594], ["Ti", 0.6371, 0.5373, 0.7759], ["O", 0.956, 0.2411, 0.5666], ["O", 0.9168, 0.0892, 0.7491], ["N", 0.2189, 0.3856, 0.7573], ["O", 0.3055, 0.4964, 0.5788], ["O", 0.0859, 0.9942, 0.7009], ["Ti", 0.5383, 0.9942, 0.768], ["O", 0.13, 0.6429, 0.9766], ["N", 0.265, 0.604, 0.6476], ["O", 0.6763, 0.4983, 0.6397], ["O", 0.3933, 0.1762, 0.6178], ["N", 0.0884, 0.5663, 0.6069], ["Ti", 0.2121, 0.4773, 0.6223], ["O", 0.1527, 0.0911, 0.4915], ["O", 0.5566, 0.3039, 0.5563], ["O", 0.5356, 0.7888, 0.9396], ["O", 0.9707, 0.7431, 0.5624], ["Ti", 0.0891, 0.5935, 0.8356], ["O", 0.7807, 0.1114, 0.5982], ["Ti", 0.817, 0.387, 0.9297], ["N", 0.486, 0.1322, 0.8006], ["O", 0.5637, 0.1704, 0.4858], ["O", 0.9393, 0.6601, 0.8301], ["O", 0.501, 0.7463, 0.6953], ["O", 0.5793, 0.6835, 0.7742], ["O", 0.113, 0.6235, 0.5088], ["O", 0.0729, 0.1176, 0.8882], ["Ti", 0.3341, 0.1373, 0.7864], ["O", 0.69, 0.9497, 0.6421], ["O", 0.6109, 0.6271, 0.4852], ["O", 0.8394, 0.0913, 0.9149], ["O", 0.3475, 0.5154, 0.815], ["O", 0.8687, 0.4069, 0.9819], ["O", 0.7836, 0.7179, 0.7492], ["O", 0.7576, 0.861, 0.9595], ["N", 0.4671, 0.4706, 0.8774], ["O", 0.2869, 0.0549, 0.8299], ["O", 0.7613, 0.2188, 0.527], ["Ti", 0.1099, 0.0416, 0.8303], ["Ti", 0.7994, 0.8604, 0.6553], ["Ti", 0.197, 0.6153, 0.9245], ["O", 0.7594, 0.1309, 0.6948], ["O", 0.6281, 0.899, 0.7329], ["Ti", 0.6194, 0.1755, 0.8225], ["O", 0.4258, 0.3752, 0.4868], ["O", 0.8644, 0.3587, 0.4845], ["O", 0.3357, 0.1775, 0.518], ["O", 0.6518, 0.6579, 0.9889], ["Ti", 0.3942, 0.0287, 0.6236], ["O", 0.3529, 0.6834, 0.5303], ["O", 0.1395, 0.1958, 0.808], ["Ti", 0.7239, 0.2416, 0.7331], ["O", 0.0703, 0.0178, 0.6], ["O", 0.9503, 0.4851, 0.5369], ["O", 0.742, 0.923, 0.5518], ["N", 0.5519, 0.9122, 0.813], ["Ti", 0.1916, 0.1848, 0.9164], ["O", 0.7531, 0.3931, 0.5733], ["O", 0.9508, 0.2892, 0.922], ["O", 0.387, 0.999, 0.7532], ["O", 0.3108, 0.9934, 0.6686], ["O", 0.3756, 0.2703, 0.6962], ["O", 0.6466, 0.7652, 0.5954], ["O", 0.6995, 0.7481, 0.672], ["Ti", 0.5559, 0.7791, 0.6388], ["O", 0.3649, 0.6598, 0.9199], ["Ti", 0.6927, 0.1306, 0.911], ["O", 0.9375, 0.0075, 0.5401], ["Ti", 0.1225, 0.9073, 0.9171], ["Ti", 0.9942, 0.9464, 0.7432], ["O", 0.1531, 0.2371, 0.9636], ["O", 0.2267, 0.8466, 0.7319], ["O", 0.2218, 0.7972, 0.9228], ["O", 0.6335, 0.2269, 0.6226], ["Ti", 0.2633, 0.531, 0.767], ["O", 0.452, 0.6773, 0.6238], ["O", 0.5694, 0.0626, 0.5658], ["Ti", 0.5911, 0.7718, 0.8223], ["Ti", 0.4133, 0.0651, 0.8684], ["Ti", 0.6785, 0.1015, 0.6505], ["O", 0.7677, 0.7174, 0.5282], ["O", 0.2037, 0.373, 0.6627], ["Ti", 0.6142, 0.432, 0.5927], ["Ti", 0.4496, 0.3952, 0.8265], ["N", 0.1452, 0.6182, 0.7827], ["O", 0.9017, 0.2896, 0.8459], ["O", 0.1082, 0.9181, 0.8605], ["Ti", 0.6803, 0.7454, 0.9444], ["O", 0.4931, 0.9027, 0.617], ["Ti", 0.2231, 0.2939, 0.7099], ["Ti", 0.3924, 0.6364, 0.683], ["O", 0.5351, 0.0971, 0.67], ["O", 0.2482, 0.1405, 0.7379], ["Ti", 0.2552, 0.9894, 0.7191]]}, "definitions": "The barrier for holes is the channel's valence edge less the insulator's, and that for electrons is the insulator's conduction edge less the channel's. By our own rule, the glass's valence edge passes over one filled level for every 20 anions, which in oxides usually puts it 0.2 to 0.7 eV under the highest, and with nitrogen can put it further. Its conduction edge passes over up to as many empty levels that are spread over fewer than ten atoms.", "run_times": ["r²SCAN and HSE06 on the channel's crystal in our DFT code (8 atoms): 52 s on 16 vCPUs (AMD EPYC).", "melt, quench and vibrations of the glass with PET-MAD, 6 runs (105 atoms): 2,280 to 2,873 s each on 4 vCPUs (AMD EPYC).", "r²SCAN relaxation of the glass in our DFT code, 6 runs (105 atoms): 161 to 489 s each on 16 vCPUs (AMD EPYC).", "levels of the glass in our DFT code, once with HSE06 and twice with dielectric-dependent PBE0, 6 runs (105 atoms): 326 to 529 s each on 16 vCPUs (AMD EPYC, Intel Xeon).", "melt and quench of the insulator on the channel with PET-MAD, 10 runs (259 atoms): 923 to 1,930 s each on 16 vCPUs (AMD EPYC).", "r²SCAN relaxation of the stack in our DFT code, 10 runs (259 atoms): 457 to 975 s each on 16 vCPUs (Intel Xeon)."]}